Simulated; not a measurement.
{"subject": "Diffusion of one W adatom on Al(111) with Au in a quarter of its top layer", "series": ["Adatoms on Al(111) with Au in a quarter of its top layer, in which the adatom changes", "W adatoms on Al(111), with a solute in a quarter of its top layer, in which the solute changes"], "substrate": "The cell has Al₆₀Au₄ and one adatom, in 11.28 × 11.28 Å at 60°, and is 22.4 Å high. It was cut from the fcc crystal (a = 3.990 Å in r²SCAN+rVV10), with close-packed rows along x, and its lowest 32 atoms are held. The added element's arrangement is a chosen model, p(2×2), and wasn't compared with others, such as mixed, clustered or misfitted ones. The clean slab was relaxed in each semilocal method, also from one random shake, which found nothing lower by over 0.02 eV. No other reconstruction was tried, whatever the real face does.", "method": {"r²SCAN+rVV10": "Plane-wave PAW in the DFT code, with a cutoff of 450 eV (the middle of a smooth one), 3 × 3 k-points centred on Γ, Gaussian smearing of 0.15 eV extrapolated to zero, and a dipole correction. Spin is collinear, with a free moment. Each site and saddle is converged to 0.03 eV/Å on DFT's own forces, and each saddle's DFT curvature along its path is negative or nearly zero, unless a doubt says otherwise. Forces had an SCF tolerance of 1e-6 eV an atom, which is looser than the default. Each energy had the default, and the program's search for lower electronic states.", "PBEsol": "Converged in the same way at its own lattice constant (+0.6%), with a cutoff of 420 eV. r²SCAN+rVV10's points didn't give its barriers, so it had a search of its own, from those paths.", "RPBE": "Converged in the same way at its own lattice constant (+1.9%), with a cutoff of 420 eV. r²SCAN+rVV10's points didn't give its barriers, so it had a search of its own, from those paths.", "search": "The learned potential PET-MAD-S v1.6.0, corrected to this case's 110 r²SCAN+rVV10 points, proposed the structures. From 9 unlike places it found 4 sites and traced 14 paths between sites, and 5 exchanges with one surface atom, of which DFT followed the lowest if it came within about 0.6 eV of the hops. Every energy here is DFT's, but which sites a saddle joins, and the stability of each point in other directions, rest on that corrected potential.", "left_out": "The energies have no zero-point or thermal part, and no spin–orbit coupling. The cell is neutral, and the surface has no defects but those named."}, "known_errors": ["No measurement on a strained, capped, alloyed or partly covered metal was compared. Against 87 measured barriers on flat faces, mostly of metals, r²SCAN+rVV10's median error is 26% (0.08 eV), more often too high than too low, which misses our mark of 20%. Between cases that share an adatom or a substrate and differ by over 0.1 eV, it has the right order in 169 of 186 pairs, with a mean error of 47% of the mean difference. The measurements have errors too, and those of different laboratories sometimes differ severalfold. On the 67 that all three have, the median errors are 25% in r²SCAN+rVV10, 26% in PBEsol and 19% in RPBE.", "Against 26 measured adsorption energies of metal atoms, nearly all on metals, r²SCAN+rVV10's median error is 26% (0.53 eV; always guessing the measured median gives 15%), and it binds too strongly in 21. That misses our mark of 10%.", "A harder search from other starts, begun on another potential, was made for 24 random cases of this sort. It changed none of 31 barriers by over 0.03 eV, and 2 more had a value in only one of the searches. Rearranged structures are only met by chance, and it met one over 0.1 eV below the usual search's lowest in 1 of those cases. In one its lowest site was 1.6 eV (20%) higher.", "In 15 random cases on flat metals, two more layers with a finer k-mesh and more vacuum changed barriers by a mean of 0.01 eV (2% of their mean size) and at most 0.03 eV, and adsorption energies by a mean of 0.04 eV (1% or less of their mean size) and at most 0.14 eV. In 1 case the larger cell gave no barrier. In one more the two cells' lowest sites were unlike structures, 2.8 eV apart.", "In 11 random cases on flat metals, a wider cell changed barriers by a mean of 0.01 eV (3% of their mean size) and at most 0.07 eV, and adsorption energies by a mean of 0.04 eV (1% of their mean size) and at most 0.11 eV. In one more the two cells' lowest sites were unlike structures, 1.1 eV apart."], "meanings": "An adsorption energy is from the clean slab and the free atom, and is negative where the atom binds. A barrier for hopping is the highest saddle on the lowest route that was found from the adatom's lowest site to a copy of it, less that site's energy. A structure counts as rearranged, and not as a site, if an atom of the slab has left its place, or if the adatom lies over 2 Å below where it would touch the slab from above (by covalent radii). In an exchange the adatom takes a surface atom's place, and that atom becomes the adatom. Its barrier also counts from the lowest site.", "doubts": ["Some of these results are doubtful; see the notes after them."], "energies_eV": {"barrier for exchange with a surface atom": {"PBEsol": 0.015}, "adsorption energy": {"r²SCAN+rVV10": -3.488}, "energy after an exchange, from the adatom's lowest site": {"r²SCAN+rVV10": -3.57}, "adsorption energy in the rearranged structure": {"r²SCAN+rVV10": -6.803}}, "not_found": ["r²SCAN+rVV10 has no barrier for exchange with a surface atom, as it didn't converge on a saddle at the top of the path.", "The adsorption energy isn't given in PBEsol and RPBE, as the adatom seems to set off a change of the whole top layer, which the clean slab lacks."], "agreement_between_methods": ["The barrier for hopping spans 0.806 eV among these 3 methods, or 133% of their mean size.", "Of the easiest hop and exchange, exchange is lower in PBEsol and RPBE."], "sites_and_saddles_in_r²SCAN+rVV10": {"lowest site": {"nearest_neighbours_A": "1 Al at 2.53, 1 Au at 2.54, 1 Al at 2.54, 1 Al at 2.83", "height_over_the_clean_slab's_outermost_atom_A": 1.61, "most_displaced_atom_of_the_slab": "Au, by 1.31 Å, with its neighbours 1 Al at 2.41, 1 Al at 2.43, 1 W at 2.54 Å", "adatom's_Hirshfeld_moment_muB": 2.23, "cell's_moment_muB": 2.44, "change_in_the_work_function_eV": 0.01, "atoms_around_the_adatom_A": "W 0.00 0.00 0.00; Al -1.36 -1.43 -1.59; Au -0.02 2.33 -1.01; Al 1.37 -1.47 -1.55; Al 2.28 1.07 -1.28; Al -2.39 1.13 -1.36; Al -1.33 0.40 -3.87; Al 1.42 0.37 -3.87"}, "saddle of the hop": {"energy_over_the_lowest_site_eV": 0.135, "place": "0.3 Å from a bridge", "nearest_neighbours_A": "2 Al at 2.49, 1 Al at 2.58", "height_over_the_clean_slab's_outermost_atom_A": 1.87, "most_displaced_atom_of_the_slab": "Al, by 0.34 Å", "adatom's_Hirshfeld_moment_muB": 2.61, "cell's_moment_muB": 2.82, "change_in_the_work_function_eV": -0.22, "adatom's_rough_share_of_the_motion_along_the_path": 0.58, "atoms_around_the_adatom_A": "W 0.00 0.00 0.00; Al 1.06 -1.25 -1.87; Al -0.56 1.54 -1.87; Al -1.79 -1.03 -1.54; Au 2.39 1.38 -1.88; Au -0.45 -3.65 -2.00; Au -3.39 1.43 -2.00"}, "end of the exchange": {"energy_over_the_lowest_site_eV": -3.57, "nearest_neighbours_A": "1 Au at 2.65, 2 Al at 2.66, 1 Al at 2.67, 2 Al at 2.72, 2 Al at 2.77, 2 Al at 2.88", "height_over_the_clean_slab's_outermost_atom_A": -0.15, "most_displaced_atom_of_the_slab": "Au, by 2.57 Å, with its neighbours 2 Al at 2.57, 1 W at 2.65 Å", "place": "in the place of the atom that it pushed out", "adatom's_Hirshfeld_moment_muB": 0.0, "change_in_the_work_function_eV": 0.02, "atoms_around_the_adatom_A": "W 0.00 0.00 0.00; Au 1.37 0.79 2.13; Al 1.43 -0.78 -2.10; Al 0.04 1.63 -2.10; Al -1.38 -0.80 -2.14; Al -1.33 -2.37 0.18; Al -2.72 0.03 0.17; Al -1.37 2.40 0.15; Al 1.39 -2.39 0.15; Al 2.87 0.01 0.20; Al 1.44 2.48 0.20; Al 0.03 -3.25 -2.20; Al -2.81 1.65 -2.20; Al 2.86 1.65 -2.17"}, "other site 1": {"energy_over_the_lowest_site_eV": 0.093, "place": "an fcc hollow (above no atom of the second layer)", "nearest_neighbours_A": "3 Al at 2.52", "height_over_the_clean_slab's_outermost_atom_A": 1.95, "most_displaced_atom_of_the_slab": "Al, by 0.14 Å", "adatom's_Hirshfeld_moment_muB": 2.73, "cell's_moment_muB": 2.95, "change_in_the_work_function_eV": -0.27, "atoms_around_the_adatom_A": "W 0.00 0.00 0.00; Al 0.00 1.72 -1.84; Al 1.49 -0.86 -1.84; Al -1.49 -0.86 -1.84; Au 2.92 1.68 -2.08; Au -2.92 1.69 -2.08; Au 0.00 -3.37 -2.08"}, "rearranged structure": {"energy_over_the_lowest_site_eV": -3.316, "nearest_neighbours_A": "1 Al at 2.60, 2 Al at 2.63, 1 Al at 2.66, 2 Al at 2.71, 1 Al at 2.73, 1 Al at 2.75, 1 Au at 2.97", "height_over_the_clean_slab's_outermost_atom_A": -0.23, "most_displaced_atom_of_the_slab": "Au, by 2.89 Å, with its neighbours 1 Al at 2.62, 1 Al at 2.69, 1 Al at 2.75, 1 Al at 2.77, 1 Al at 2.78, 1 Al at 2.88, 2 Al at 2.91, 1 W at 2.97, 1 Au at 3.15 Å", "adatom's_Hirshfeld_moment_muB": 0.0, "change_in_the_work_function_eV": 0.12, "atoms_around_the_adatom_A": "W 0.00 0.00 0.00; Al -1.37 -0.79 -2.07; Al 0.09 1.62 -2.07; Al -2.61 0.04 0.30; Al 1.46 -0.81 -2.06; Al 1.41 -2.29 0.29; Al -1.26 2.39 0.25; Al 1.49 2.27 0.27; Al -1.34 -2.38 0.25; Au 2.96 0.02 0.29; Al -2.74 1.68 -2.11; Al 0.05 -3.25 -2.11; Al 2.94 1.60 -2.11"}}, "in_the_other_searches": {"PBEsol": {"lowest site": {"nearest_neighbours_A": "1 Al at 2.48, 1 Al at 2.51, 1 Al at 2.58, 1 Al at 2.61, 1 Au at 2.65, 1 Al at 2.65", "size_of_the_adatom's_moment_muB": 0.0}, "saddle of the easiest hop": {"place": "0.3 Å from an fcc hollow (above no atom of the second layer)", "nearest_neighbours_A": "2 Al at 2.47, 1 Al at 2.52", "size_of_the_adatom's_moment_muB": 1.99}}}, "clean_surface": {"work_function_eV": {"r²SCAN+rVV10": 4.14, "PBEsol": 4.13}, "top_layer's_d_band_centre_from_the_Fermi_level_eV": {"r²SCAN+rVV10": {"Au": -5.1}}}, "free_atom": {"moment_muB": {"r²SCAN+rVV10": 6.0, "PBEsol": 6.0}, "note": "Each is that method's lowest state, while the real atom has 4 unpaired electrons (by ASE's table)."}, "notes_on_the_results": {"doubts": ["r²SCAN+rVV10 converged on a lower saddle than the one given, which the search's last paths don't include, so it may have missed a lower route.", "r²SCAN+rVV10 converged on a lower minimum than the one given, which the search's last paths don't include, so it may have missed a lower site.", "PBEsol converged on a lower minimum than the one given, which the search's last paths don't include, so it may have missed a lower site.", "RPBE converged on a lower minimum than the one given, which the search's last paths don't include, so it may have missed a lower site.", "The search met a structure in which the atom has gone beneath the surface, or displaced or reacted with its atoms, and which is 3.32 eV lower in r²SCAN+rVV10, 2.95 eV lower in PBEsol and 2.84 eV lower in RPBE. So any barriers are those of a metastable adatom, and the barrier to that structure, which wasn't calculated, may be lower.", "In r²SCAN+rVV10, PBEsol and RPBE a path between sites that is lower than the hop leads down into a rearranged structure, on the corrected potential. It wasn't counted as a hop, so the atom may well sink or react before it hops, and no rates are given.", "At the lowest site one of the slab's atoms has moved by 1.3 Å, so the adatom is partly embedded or the surface has buckled under it.", "The methods give the adatom unlike spins at its lowest site, with 2.2 μB in r²SCAN+rVV10, 0.0 μB in PBEsol and 0.4 μB in RPBE."]}, "run_times": ["r²SCAN+rVV10 relaxation of a bulk metal in the DFT code (1 atoms): 7 s on 8 vCPUs (AMD EPYC).", "r²SCAN+rVV10 relaxation of a clean slab (64 atoms): 147 s on 16 vCPUs (AMD EPYC).", "search for sites and paths on the learned potential PET-MAD-S v1.6.0 (65 atoms): 801 s on 8 vCPUs (Intel Xeon).", "r²SCAN+rVV10 single points that steer the search in the DFT code, 19 runs (65 atoms): 11 to 30 s each on one H100.", "search for sites and paths on the learned potential PET-MAD-S v1.6.0, corrected to the DFT points so far, 18 runs (65 atoms): 572 to 3,642 s each on 8 vCPUs (AMD EPYC, Intel Xeon).", "search for sites and paths on the learned potential PET-MAD-S v1.6.0, corrected to the DFT points so far, 3 runs (65 atoms): 477 to 1,889 s each on 16 vCPUs (AMD EPYC, Intel Xeon).", "r²SCAN+rVV10 points that settle a minimum, and its search for lower states, in the DFT code, 6 runs (65 atoms): 30 to 64 s each on one H100.", "r²SCAN+rVV10 points that settle a saddle, and its search for lower states, in the DFT code, 9 runs (65 atoms): 34 to 159 s each on one H100.", "r²SCAN+rVV10 single point of a clean slab, with the search for lower states, in the DFT code (64 atoms): 16 s on one H100.", "r²SCAN+rVV10 states of a free atom in the DFT code (1 atoms): 31 s on 8 vCPUs (AMD EPYC).", "r²SCAN+rVV10 single points for the adatom's vibrations in the DFT code, 2 runs (65 atoms): 27 to 28 s each on one H100.", "PBEsol relaxation of a bulk metal in the DFT code (1 atoms): 5 s on 8 vCPUs (AMD EPYC).", "PBEsol relaxation of a clean slab, 2 runs (64 atoms): 11 to 22 s each on one H100.", "PBEsol single point of a clean slab, with the search for lower states, in the DFT code (64 atoms): 14 s on one H100.", "PBEsol states of a free atom in the DFT code (1 atoms): 13 s on 8 vCPUs (AMD EPYC).", "PBEsol points that settle a saddle, and its search for lower states, in the DFT code, 7 runs (65 atoms): 34 to 54 s each on one H100.", "PBEsol points that settle a minimum, and its search for lower states, in the DFT code, 10 runs (65 atoms): 25 to 87 s each on one H100.", "PBEsol single points that steer the search in the DFT code, 8 runs (65 atoms): 11 to 23 s each on one H100.", "RPBE relaxation of a bulk metal in the DFT code (1 atoms): 6 s on 8 vCPUs (AMD EPYC).", "RPBE relaxation of a clean slab, 2 runs (64 atoms): 11 to 20 s each on one H100.", "RPBE single point of a clean slab, with the search for lower states, in the DFT code (64 atoms): 13 s on one H100.", "RPBE states of a free atom in the DFT code (1 atoms): 13 s on 8 vCPUs (AMD EPYC).", "RPBE points that settle a saddle, and its search for lower states, in the DFT code, 13 runs (65 atoms): 32 to 51 s each on one H100.", "RPBE points that settle a minimum, and its search for lower states, in the DFT code, 7 runs (65 atoms): 25 to 77 s each on one H100.", "RPBE single points that steer the search in the DFT code, 9 runs (65 atoms): 10 to 19 s each on one H100."]}